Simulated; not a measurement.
{"formula": "Ag6Zn6Sn", "space_group": "Immm", "property": "orbital make-up of the electronic states", "method": {"name": "r²SCAN, with Löwdin's projections of the states", "program": "our DFT code", "known_error": "In our tests on 61 crystals, our DFT code and VASP agreed within 0.05 eV on a centre and 1 point on a share nine times in ten, but another choice of orbitals often changes a share by 10 to 60% of itself, and typically moves a centre by 0.1 eV, or by 0.3 for an early metal's d and 0.7 for a metal's p."}, "notes": ["Our DFT code projects the states on free atoms' orbitals, made orthogonal by Löwdin's method, and our own script averages over energy, so counts and shares are approximate.", "A shell's centre is the mean energy of the middle 80% of its filled states, over all its element's atoms, and its marks are the means around their 10% and 90% points. Its count includes its share of the bonds, so a formally empty shell has one too.", "In our tests against measurement (in arXiv:1505.05245 and arXiv:2007.11150), r²SCAN put the d states of Zn and Cd 1.6 to 3.2 eV too high.", "Energies are from the Fermi level, and states are counted down to −12 eV, or −17 for Zn 3d, Sn 5s and Sn 5p. A shell may have gaps between its marks, so its centre is a mean and needn't be a level. Weight in a distant band can pull a mark far out, and the centre too.", "Densities of states are of both spins, and are converged to about 5%, except beside narrow peaks and in dips. Those at the Fermi level are averaged over about 0.1 eV, so beside a steep edge they take in its tail.", "These states are calculated without spin–orbit coupling, which would split Sn 5p.", "The remaining notes are on the crystal's structure and ground state.", "r²SCAN puts grey tin, the reference for Sn, about 0.1 eV per atom too far below white tin, the metal (against the real difference in Mehl et al., arXiv:2010.07168). So a metal's formation energy can be about 0.1 eV too high for each Sn atom, as our fit to measured intermetallics also finds, with a wide scatter. That changes its energy above the hull only where elemental Sn is a competing phase."], "caution": "Some of these results are doubtful; see the notes after them.", "values": {"filled_shells": {"Ag 4d": {"electrons_per_atom": 9.9, "centre_eV": -5.18, "lower_mark_eV": -6.4, "upper_mark_eV": -4.1}, "Zn 3d": {"electrons_per_atom": 10.0, "centre_eV": -7.88, "lower_mark_eV": -8.4, "upper_mark_eV": -7.2}, "Sn 5s": {"electrons_per_atom": 1.8, "centre_eV": -6.92, "lower_mark_eV": -9.4, "upper_mark_eV": -2.0}, "Sn 5p": {"electrons_per_atom": 3.3, "centre_eV": -3.07, "lower_mark_eV": -7.0, "upper_mark_eV": -0.6}}, "states_at_the_fermi_level_per_eV_per_atom": 0.25, "mean_states_per_eV_per_atom_in_ranges_from_the_fermi_level": {"−1.5 to 0 eV": 0.28, "−0.3 to 0 eV": 0.27, "0 to 0.3 eV": 0.24, "0 to 1.5 eV": 0.23}, "shares_at_the_fermi_level_percent": {"Sn 5p": 12, "Ag 4d": 6, "Sn 5s": 3, "Zn 3d": 1, "the rest": 78}, "states_at_the_fermi_level_per_eV_per_atom_of_its_element": {"Ag 4d": 0.034, "Zn 3d": 0.005, "Sn 5s": 0.088, "Sn 5p": 0.4}}, "structure": {"cell": {"a": 5.133, "b": 8.882, "c": 9.461}, "sites": [["Ag", "4g", 0, 0.3423, 0], ["Ag", "4h", 0, 0.3165, 0.5], ["Ag", "4i", 0, 0, 0.3538], ["Zn", "4j", 0.5, 0, 0.2451], ["Zn", "8k", 0.25, 0.25, 0.25], ["Sn", "2a", 0, 0, 0]], "relaxed_in": "r²SCAN", "starting_structure": "a calculated one from the Alexandria database"}, "ground_state": {"method": "r²SCAN", "program": "our DFT code", "energy_above_hull_meV_per_atom": 43, "magnetic_order": "none"}, "notes_on_the_results": {"notes": ["Within 1.5 eV of the Fermi level the density of states, per eV and atom and averaged over about 0.1 eV, is highest (0.31) at the upper end of that range. Within 1.5 eV of the Fermi level it is lowest (0.17) at +0.90 eV.", "The rest of the states lies in shells that aren't named, such as most elements' outer s, or in no orbital, as between the atoms. At the Fermi level it is so large that the named shells are a poor description. Most metals' empty p shells aren't projected on, so their neighbours' counts and shares take in part of that weight."]}, "run_times": {"this_property": ["Our DFT code, r²SCAN single point with density of states (13 atoms, 8×8×8 k-mesh, 15×15×15 k-mesh for the density of states): 91 s on 16 vCPUs (Intel Xeon)."]}}